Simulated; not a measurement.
{"formula": "Pt3TeS8", "space_group": "R-3m", "property": "refractive index and optical absorption", "method": {"name": "r²SCAN+rVV10 by independent particles, moved to HSE06's gap, without excitons, local fields, phonons or spin–orbit coupling", "program": "dft", "known_error": "In our tests on 54 crystals with direct gaps over 1.2 eV, it missed the refractive index measured below the gap by 3% on average, while Abbe numbers were about a quarter too high, and absorption near the edge was often only half the measured."}, "notes": ["Local fields would lower the index and the absorption most for light polarised perpendicular to its layers. In our tests on four layered semiconductors, that index less the one within the layers was 0.2 to 0.6 too high, so a large birefringence may be half the real one, and a small one many times too small or of the wrong sign. If p, d or f levels of Pt and Te form a band edge, spin–orbit coupling mixes them, which can brighten a weak or forbidden transition, though not one that parity forbids.", "The onsets share the error of HSE06's gap. In our tests on nine compounds of Pd, Pt or Ir without moments, none an oxide, fluoride or chloride, HSE06 missed the measured gap by 0.3 eV on average, either way.", "Coordinates of k are in the reciprocal axes of the conventional cell.", "The remaining notes are on the crystal's structure and ground state.", "Without spin–orbit coupling, a narrow gap in r²SCAN+rVV10 of a compound of Sb, Te, Hg or Tl can be too wide as well as too narrow."], "caution": "Some of these results are doubtful; see the notes after them.", "values": {"refractive_index_at_long_wavelengths": 3.95, "electronic_permittivity": 15.6, "refractive_index_at_589_nm": 3.97, "refractive_index_at_589_nm_by_polarisation": {"across c": 4.07, "along c": 3.78}, "birefringence_at_long_wavelengths": 0.798, "birefringence_at_589_nm": 0.285, "abbe_number": null, "onset_of_direct_absorption_at_1_per_μm_eV": 0.74, "onset_above_band_gap_eV": 0.06, "onset_of_direct_absorption_at_10_per_μm_eV": 0.94, "direct_absorption_at_589_nm_per_μm": 9.5, "efficiency_of_an_ideal_solar_cell_0.5_μm_thick_by_direct_absorption_percent": 21.8}, "structure": {"cell": {"a": 7.125, "c": 17.162}, "sites": [["Pt", "9d", 0.5, 0, 0.5], ["Te", "3b", 0, 0, 0.5], ["S", "6c", 0, 0, 0.2389], ["S", "18h", 0.1519, 0.8481, 0.0866]], "relaxed_in": "r²SCAN+rVV10", "starting_structure": "a calculated one from the Alexandria database"}, "ground_state": {"method": "r²SCAN+rVV10", "program": "dft", "energy_above_hull_meV_per_atom": 78, "magnetic_order": "none"}, "notes_on_the_results": {"notes": ["Every transition is moved up by 0.36 eV, which makes the least direct gap 0.72 eV, as in HSE06. The band gap in HSE06 is 0.69 eV, and without phonons nothing is absorbed between the two.", "The transition across r²SCAN+rVV10's least direct gap, at the zone-boundary point k = (0, 0.5, 1), is weak: its Kane energy 2|p|²/m is 0.05 eV, as a mean over polarisations (0.07 across c and 0.00 along c). The first transition at that point whose mean Kane energy is 1 eV or more lies 1.35 eV higher.", "The polarisations' onsets lie close together: their spread, from where one reaches 1 per μm to where all do, is 0.07 eV.", "Up to 8 eV, the mean ε₂, smoothed by 0.1 eV, has peaks of 10 at 1.1 eV, 5.7 at 1.6 eV and 22 at 3.3 eV.", "Light of 589 nm lies above the direct gap, so the index there is the real part of a complex one, which we haven't tested and which can change fast with the wavelength. The mean index rises by 0.7963 from 656 to 486 nm, for an Abbe number of 3.7, which doesn't count, since the crystal absorbs at or near those wavelengths.", "Sunlight (AM1.5G) offers 61.0 mA/cm² above the band gap of 0.69 eV, of which a film 500 nm thick on a mirror, with no reflection at its front, absorbs 57.9. With only the radiative loss of a perfect absorber with that gap, a film's efficiency would be 21.8%.", "Spin–orbit coupling, which is left out, widens the least direct gap by 0.05 eV, and may move the onsets by as much.", "The remaining notes are on the crystal's structure and ground state.", "The crystal's relaxation began in space group C2/m with 12 atoms in the primitive cell, and ended within 0.03 Å of the higher symmetry of space group R-3m."]}, "run_times": {"this_property": ["HSE06 single point with band energies, 2 runs (12 atoms, 4×4×4 k-mesh): 35 s (bands at 7 k-points) and 39 s (bands at 3 k-points) on 16 vCPUs (AMD EPYC).", "HSE06 single point (12 atoms, 4×4×4 k-mesh): 37 s on 16 vCPUs (AMD EPYC).", "r²SCAN+rVV10 single point with independent-particle optics (12 atoms, 5×5×5 k-mesh, 123 bands, k·p interpolation between the k-points): 69 s on 4 vCPUs (AMD EPYC).", "r²SCAN+rVV10 single point with independent-particle optics (12 atoms, 5×5×5 k-mesh, 1 k-point for the optics, 31 empty bands): 16 s on 16 vCPUs (AMD EPYC).", "Together these used 38 vCPU-minutes."]}}